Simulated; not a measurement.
{"formula": "ZnCr2S4", "space_group": "Fd-3m", "property": "relaxed structure and ground state", "method": {"name": "vdW-DF-cx", "program": "VASP 6.6.1", "in_general": "The crystal is relaxed with density functional theory in VASP, a plane-wave PAW code, using vdW-DF-cx, a nonlocal van der Waals functional, with spin. DFT starts from a learned potential's guess (PET-MAD or PET-OMat) where that lies near the starting structure, and from the starting structure too where the guess goes far. A few collinear magnetic orders are tried wherever a moment survives, and the relaxation keeps the starting symmetry unless such an order lowers it. All this is at 0 K, for perfectly ordered crystals, without zero-point energy, spin–orbit coupling or a Hubbard U. VASP gives the energies, forces and stresses, and our own optimiser moves the atoms and the cell, with the stress corrected for the finite cutoff.", "caveats": ["This functional's exchange is a GGA's, which makes a magnetic insulator's gap far too narrow, or closes it. In our test rev-vdW-DF2 gave NiCl₂ 1.0 eV, where HSE06 gave 4.2."]}, "notes": ["This functional's exchange is a GGA's, which makes a magnetic insulator's gap far too narrow, or closes it. In our test rev-vdW-DF2 gave NiCl₂ 1.0 eV, where HSE06 gave 4.2."], "structure": {"origin_choice": 2, "cell": {"a": 9.899}, "sites": [["Zn", "8a", 0.125, 0.125, 0.125], ["Cr", "16d", 0.5, 0.5, 0.5], ["S", "32e", 0.2597, 0.2597, 0.2597]], "relaxed_in": "vdW-DF-cx", "starting_structure": "a measured one from the Crystallography Open Database", "before_relaxation": {"space_group": "Fd-3m", "origin_choice": 2, "cell": {"a": 9.974}, "sites": [["Zn", "8a", 0.125, 0.125, 0.125], ["Cr", "16d", 0.5, 0.5, 0.5], ["S", "32e", 0.2596, 0.2596, 0.2596]]}}, "values": {"volume_Å3_per_atom": 17.32, "density_g_per_cm3": 4.08, "formation_energy_eV_per_atom": -0.804, "band_gap_eV": 0.66, "least_direct_gap_eV": 0.76, "magnetic_order": "antiferromagnetic", "net_spin_moment_μB_per_formula_unit": 0.0, "largest_atomic_spin_moment_μB": 2.58}, "measured": ["Measured at an unlisted temperature: a = 9.974 Å (Wittlinger et al., Physics and Chemistry of Minerals, 1997; COD 9006521). The relaxed volume is 2.2% smaller. In the measured cell, the relaxed fractional coordinates put every atom within 0.01 Å of its measured place."], "notes_on_the_results": {"notes": ["Relaxed ZnCr₂S₄: space group Fd-3m, 14 atoms in the primitive cell, 17.32 Å³ per atom, 4.08 g/cm³", "Neighbours: Zn has 4 S at 2.31 Å [ZnS₄ tetrahedron]. Cr has 6 S at 2.38 Å [CrS₆ octahedron, angles 85 to 95°]. S has 1 Zn at 2.31 Å and 3 Cr at 2.38 Å. The shortest Cr–Cr distance is 3.50 Å.", "Formation energy: −0.804 eV per atom, from hcp Zn (space group P6_3/mmc), antiferromagnetic bcc Cr (space group Im-3m) and orthorhombic S₈ (space group Fddd).", "Magnetism: antiferromagnetic, with no net moment. Spins are opposed in 1/3 of the Cr–Cr pairs at 3.50 Å. The spins form (100) layers 2.5 Å apart, two up and two down. The moments within atomic spheres, whose radii are about 0.4 of each atom's shortest bond and so grow with it, are Cr ±2.58; S ±0.06 and 0.00 μB.", "This is the lowest state found from six collinear starts. On the structure relaxed from parallel spins, rougher runs with fewer k-points give the states these energies in meV per Cr, by the share of Cr–Cr pairs that are opposed: this order (1/3 at 3.51 Å and 2/3 at 6.08 Å), −10.6; 2/3 at 3.51 Å and 1/3 at 6.08 Å, −0.3; parallel, 0; half at 3.51 Å and half at 6.08 Å, +10.1. With each relaxed and with the full k-points, this state lies 17.4 meV per Cr below parallel spins. The list leaves out further states, from +13.7 up. In the list, the state at 0 is a metal.", "This order strains the crystal by up to 0.4% and shifts atoms by up to 0.03 Å, which is averaged out in the structure above.", "Band gap (vdW-DF-cx): 0.66 eV, indirect. The least direct gap is 0.76 eV. That is in the zone of the magnetic cell, which is twice as large as the crystal's primitive cell and folds its bands."]}, "run_times": {"this_calculation": ["VASP, vdW-DF-cx single point, 7 runs (14 atoms): from 53 s (5×5×5 k-mesh, light settings) to 3.1 min (6×6×6 k-mesh, spin-polarised) on 16 vCPUs (AMD EPYC), summing to 13 min.", "VASP, vdW-DF-cx single point, 4 runs (28 atoms, spin-polarised): from 3.4 min (64 k-points, light settings) to 8.7 min (108 k-points) on 32 vCPUs, summing to 23 min.", "The learned potential PET-OMat, finite-difference Hessian to precondition DFT's relaxation, 2 runs: 8 s (28 atoms) and 13 s (14 atoms) on 4 vCPUs (AMD EPYC).", "VASP, vdW-DF-cx relaxation (14 atoms, 5×5×5 k-mesh, spin-polarised, 3 steps): 5.0 min on 16 vCPUs (AMD EPYC).", "VASP, vdW-DF-cx relaxation (28 atoms, 36 k-points, spin-polarised, 4 steps): 16 min on 32 vCPUs (AMD EPYC).", "VASP, vdW-DF-cx single point with band energies (28 atoms, 108 k-points, bands at 46 k-points, spin-polarised): 27 min on 32 vCPUs (Intel Xeon).", "Together these used 39 vCPU-hours."]}}